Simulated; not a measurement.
{"title": "SiH₄(g) + H* → SiH₃* + H₂(g), at a surface Si atom on H-covered 4H-SiC(11-20)", "sort": "exchange with a surface group", "process": "epitaxy on 4H-SiC from the vapour, or its doping, pretreatment or contamination", "equation": "SiH₄(g) + H* → SiH₃* + H₂(g)", "surface": "H-covered 4H-SiC(11-20): the unreconstructed a-plane. Each dangling bond bears H. The site is a surface Si atom. In the equation, * marks a group on the surface.", "molecules": ["silane"], "series": [{"series": "exchange with a surface group, as the face changes (reaction: SiH₄(g) + H* → SiH₃* + H₂(g); crystal: 4H-SiC; cover of the other sites: H)", "what_changes": "the face", "here": "(11-20), at a surface Si atom"}, {"series": "exchange with a surface group, as the reaction changes (crystal: 4H-SiC; face: (11-20); cover of the other sites: H; at a surface Si atom)", "what_changes": "the reaction", "here": "SiH₄(g) + H* → SiH₃* + H₂(g)"}], "method": {"slab": "The slab has 5 atomic layers, and was built at the bulk's r²SCAN+rVV10 lattice constants. Its lowest layer is held, as is the underside's ending of H. The top's reconstruction and cover were chosen, and weren't tested against others. For this record DFT relaxed all but the 32 held atoms of the slab's 112 (Si₄₀C₄₀H₃₂), in a periodic cell of 10.65 by 10.07 Å at 90° (1.07 nm²) that is 30 Å high. Any DFT that went into making the slab beforehand, as for its lattice constants, was done in our DFT code, another plane-wave PAW code.", "dft": "Plane-wave PAW DFT in VASP 6.6.1, with a cutoff of 500 eV, a 2×2 mesh of k-points shifted from Γ by 0.5 and 0.5 of a step, Gaussian smearing of 0.02 eV and a dipole correction. Each gas is one molecule in a box, at the same cutoff. The PAW datasets are VASP's C_GW_new, H_GW and Si, whose projectors are applied in real space on slabs. Structures were converged on r²SCAN+rVV10's own forces, to 0.03 eV/Å unless a doubt says otherwise, by our optimiser, in which a learned potential only chooses the next point. Each energy is then a single point from a fresh start, with its total moment held at a whole number. Where a closed shell on a slab had orbitals that polarise easily, or a narrow gap, a start with opposed moments was tried too, and a triplet if that won, if the gap was narrow or, in r²SCAN+rVV10, if one atom had filled and empty levels close together. A molecule with a small gap was tried at other total moments. Other methods began from r²SCAN+rVV10's moments, and on a slab kept an open shell's total. The lowest state is given, and that search can miss a lower one. The values in HSE06-D3(BJ), rev-vdW-DF2 and RPBE are such single points on r²SCAN+rVV10's structures, and not those methods' own minima or saddles. RPBE has no dispersion term, so can put a state that dispersion binds, as it does a large adsorbed molecule, far too high. Short launches in RPBE start each run, seed its spins, and print the charges of r²SCAN+rVV10's orbitals, which they then hold still. Their energies and forces, of which VASP can warn, aren't used.", "search": "Paths were searched with the potential PET-MAD (PET-MAD-S 1.6, learned from r²SCAN without spin), with D3(BJ) added. From 2 choices of reacting atoms it relaxed 125 poses with the bonds half made, tried to climb from 24 of them to saddles, and drove the bonds from 10 other starts, and found 14 paths, repeats included. The choices were of these sorts: the two bonds swap partners; the molecule's Si atom gives one of its own H atoms to the leaving group, and takes the surface's. 6 of the lowest paths were then tried in DFT. The record gives one that runs downhill from the gas if there is one, and otherwise the lowest, preferring those without side reactions. Each saddle has a negative curvature in DFT, and was followed down on both sides. A lower path, or another reaction altogether, may exist. Any barrier between the gas and the path's start wasn't searched for in DFT.", "clusters": "A value “on a cluster” is the slab's in HSE06-D3(BJ), plus the named method's less HSE06-D3(BJ)'s on C3H14Si2, which is cut from each structure around the reacting atoms, with H on its 7 cut bonds. A gas is its own cluster. Those runs are PySCF's, all-electron and scalar-relativistic (X2C), with density fitting and no counterpoise correction. The functionals are in x2c-TZVPPall with added diffuse functions, and the VV10 and rVV10 terms are evaluated on densities that were converged without them. CCSD(T) is on restricted Hartree–Fock orbitals in x2c-TZVPPall, with a frozen core, and without the empty natural orbitals that MP2 and HSE06 hardly fill. MP2 adds those orbitals and the step to x2c-QZVPPall with diffuse functions, without extrapolating. Whatever the cluster leaves out, such as most of a molecule's binding by dispersion, stays the hybrid's. As a test of the cut, the change from r²SCAN+rVV10 to HSE06-D3(BJ) in the reaction energy differs by 0.12 eV between cluster and slab, or 65% of that value. In six other cases, ωB97M-V's values on a cluster lay a mean 0.07 eV (6%) from its values on the whole slab in our DFT code, mostly binding more, and 0.19 eV (25%) for one adsorption.", "zero_point_terms": "They are harmonic, from the vibrations of 12 atoms at and around the reacting bonds, with all the others held. Each is for r²SCAN+rVV10's own states, and needn't suit a method whose value is between others. DFT's are from central differences of 0.03 Å, which soften the turning of an X–H, so that a free H₂'s or HF's reads up to about 200i cm⁻¹. "}, "known_errors": ["This sort of step hasn't been checked against measurements. Where 17 of our saddles' energies from the gas were set against experiments, mostly for small molecules on silicon and metals, r²SCAN+rVV10 was off by 0.38 eV on average (70% of their mean size), and too low in 16. On the same structures the error was 0.30 eV (55%) in rev-vdW-DF2, 0.28 eV (51%) in RPBE. These checks, and any counts of repeated searches, are from calculations in our DFT code, another code. On our DFT code's structures for 81 cases, VASP's barriers and energies differed from that code's by a mean 0.016 eV in r²SCAN+rVV10 (1.4% of their mean size), by 0.009 eV or less in HSE06-D3(BJ) and RPBE (under 1%), and by 0.031 eV in rev-vdW-DF2 (3%). In the 38 quickest of 64 cases that were repeated whole, r²SCAN+rVV10's values differed by a median 0.013 eV (1%). But three of those searches ended with another path or site, and had values up to fourfold, or 1.5 eV, apart.", "In 94 random steps of this kind, a second search with two to four times the tries found a path more than 0.1 eV lower, or one with no barrier, in 6, where barriers averaged 1.0 eV. Six slower ones hadn't ended, and neither search can find a mechanism that wasn't among its routes.", "In our DFT code, a finer k-mesh moved barriers and reaction energies by under 0.01 eV on average (under 1%), and by 0.17 eV at most.", "Energies are electronic ones, extrapolated to no smearing, with no zero-point, thermal or entropy terms and no spin–orbit coupling. They hold for this slab and coverage, and the slab's size wasn't varied for this case."], "doubts": ["Some of these results are doubtful; see the notes after them."], "reacting_bonds": {"site_and_mechanism": "the molecule's Si atom gives one of its own H atoms to the leaving group, and takes the surface's", "bonds_to_form": ["Si113–Si9", "Si113–H111", "H115–H114"], "bonds_to_break": ["Si113–H114", "Si113–H115", "Si9–H111"]}, "outcome": "Two saddles were found on the path.", "values": [{"quantity": "barrier, for a part of the step", "definition": "The energy of saddle 1 less that of the path's start. It's the path's largest rise from a minimum to a later saddle.", "eV": {"r²SCAN+rVV10": 2.35, "CCSD(T) on a cluster": 2.59, "HSE06-D3(BJ)": 2.4, "rev-vdW-DF2": 2.23, "RPBE": 2.26, "ωB97M-V on a cluster": 2.52}, "agreement": "The slab's 3 methods with dispersion span 0.17 eV, or 7% of r²SCAN+rVV10's value.", "zero_point_term_to_add_eV": {"r²SCAN+rVV10": -0.12}}, {"quantity": "saddle's energy from the gas, for a part of the step", "definition": "The energy of saddle 1 less that of the reactants apart. It's negative where the saddle lies below the gas's level.", "eV": {"r²SCAN+rVV10": 2.16, "CCSD(T) on a cluster": 2.34, "HSE06-D3(BJ)": 2.14, "rev-vdW-DF2": 2.03, "RPBE": 2.36, "ωB97M-V on a cluster": 2.27}, "agreement": "The slab's 3 methods with dispersion agree on the sign, and span 0.13 eV, or 6% of r²SCAN+rVV10's value. RPBE, without dispersion, has the same sign as r²SCAN+rVV10.", "zero_point_term_to_add_eV": {"r²SCAN+rVV10": -0.09}}, {"quantity": "reverse barrier, for a part of the step", "definition": "The energy of saddle 1 less that of the path's end. It's the largest such rise on the way back from the path's end.", "eV": {"r²SCAN+rVV10": 1.99, "CCSD(T) on a cluster": 2.19, "HSE06-D3(BJ)": 2.11, "rev-vdW-DF2": 1.94, "RPBE": 1.86, "ωB97M-V on a cluster": 2.09}, "agreement": "The slab's 3 methods with dispersion span 0.17 eV, or 9% of r²SCAN+rVV10's value.", "zero_point_term_to_add_eV": {"r²SCAN+rVV10": 0.02}}, {"quantity": "largest rise", "definition": "Each method's own largest rise from one state to a later one, between the reactants and the products, among the states that it calculated. In r²SCAN+rVV10 it's from the path's start to saddle 1.", "eV": {"r²SCAN+rVV10": 2.35, "CCSD(T) on a cluster": 2.59, "HSE06-D3(BJ)": 2.4, "rev-vdW-DF2": 2.23, "RPBE": 2.36, "ωB97M-V on a cluster": 2.52}, "agreement": "The slab's 3 methods with dispersion span 0.17 eV, or 7% of r²SCAN+rVV10's value.", "zero_point_term_to_add_eV": {"r²SCAN+rVV10": -0.12}}, {"quantity": "adsorption energy", "definition": "The energy of the path's start less that of the reactants apart. It's negative where the gas binds, before it reacts. Only places near the reacting sites were searched.", "eV": {"r²SCAN+rVV10": -0.19, "CCSD(T) on a cluster": -0.25, "HSE06-D3(BJ)": -0.26, "rev-vdW-DF2": -0.2, "RPBE": 0.1, "ωB97M-V on a cluster": -0.25}, "agreement": "The slab's 3 methods with dispersion agree on the sign, and span 0.07 eV, or 37% of r²SCAN+rVV10's value. RPBE, without dispersion, has the opposite sign to r²SCAN+rVV10.", "zero_point_term_to_add_eV": {"r²SCAN+rVV10": 0.03}}, {"quantity": "reaction energy", "definition": "The energy of the products apart less that of the reactants apart. It's negative where the step releases energy. The surface after was relaxed from this path's end, and may not be in its lowest form.", "eV": {"r²SCAN+rVV10": 0.18, "CCSD(T) on a cluster": 0.16, "HSE06-D3(BJ)": 0.04, "rev-vdW-DF2": 0.09, "RPBE": 0.5, "ωB97M-V on a cluster": 0.18}, "agreement": "The slab's 3 methods with dispersion agree on the sign, and span 0.14 eV, or 78% of r²SCAN+rVV10's value. RPBE, without dispersion, has the same sign as r²SCAN+rVV10.", "zero_point_term_to_add_eV": {"r²SCAN+rVV10": -0.12}}, {"quantity": "reaction energy before anything leaves", "definition": "The energy of the path's end less that of the reactants apart.", "eV": {"r²SCAN+rVV10": 0.17, "CCSD(T) on a cluster": 0.15, "HSE06-D3(BJ)": 0.03, "rev-vdW-DF2": 0.09, "RPBE": 0.49, "ωB97M-V on a cluster": 0.18}, "agreement": "The slab's 3 methods with dispersion agree on the sign, and span 0.14 eV, or 82% of r²SCAN+rVV10's value. RPBE, without dispersion, has the same sign as r²SCAN+rVV10.", "zero_point_term_to_add_eV": {"r²SCAN+rVV10": -0.11}}, {"quantity": "desorption energy of what leaves", "definition": "The energy of the products apart less that of the path's end. It includes the surface's relaxation afterwards, and no barrier to it was searched for.", "eV": {"r²SCAN+rVV10": 0.0, "CCSD(T) on a cluster": 0.01, "HSE06-D3(BJ)": 0.01, "rev-vdW-DF2": 0.0, "RPBE": 0.0, "ωB97M-V on a cluster": 0.01}, "agreement": "The slab's 3 methods with dispersion span 0.01 eV.", "zero_point_term_to_add_eV": {"r²SCAN+rVV10": -0.01}}], "notes": ["Where two minima follow each other on the path, the saddle between them wasn't located. They can differ in conformation or in bonding.", "No rate is given, since the barrier or the vibrations that were calculated don't support one.", "HSE06-D3(BJ)'s exact exchange is on VASP's coarser grid (PRECFOCK = Fast). "], "states": {"about": "All of these are r²SCAN+rVV10's, unless a key names another method. An atom's number is its place in the cell, and a bonded neighbour is any atom within about 1.3 times the sum of the covalent radii, which at a saddle can be a mere contact. Energies count from the surface before the step, with any arriving gas far away. An imaginary wavenumber is from DFT's curvature along a direction that the optimiser's model gave, so its size is roughly a lower limit. Stiff vibrations are the harmonic ones above 1300 cm⁻¹, of the atoms around the reacting bonds alone. A slab's gap and edges are those of the whole thin slab at its k-points, surface states and underside included, so they aren't the material's own. Those points omit Γ, so they can overstate even the slab's gap, and serve only to compare states. Where a molecule has no bound empty level, its LUMO is a state of its box. The dipole is the whole cell's, and is positive where its positive end is on top. Bader's charges are from VASP's smooth valence density, in basins that critic2 found, and in tests lay up to 0.23 e from those of our DFT code (about 6% of Si's, and 10% of H's). ", "in_order": [{"state": "the surface before the step", "is": "a minimum", "lengths_Å": {"Si9–H111": 1.49}, "stiff_vibrations_per_cm": [2159, 3016, 3035], "bonded_neighbours_Å": {"Si9": "H111 1.49, C8 1.87, C11 1.87, C23 1.88", "H111": "Si9 1.49"}, "bader_charges_e": {"Si9": 2.73, "H111": -0.66}, "gap_eV": {"r²SCAN+rVV10": 3.95, "HSE06-D3(BJ)": 4.53}, "band_edges_from_the_vacuum_eV": {"r²SCAN+rVV10": {"highest_filled": -5.6, "lowest_empty": -1.64}, "HSE06-D3(BJ)": {"highest_filled": -5.99, "lowest_empty": -1.46}}, "dipole_e_Å": 0.0}, {"state": "the arriving gas", "is": "a molecule of SiH₄", "lengths_Å": {"H115–H114": 2.42, "Si113–H114": 1.48, "Si113–H115": 1.48}, "stiff_vibrations_per_cm": [2233, 2243, 2243, 2244], "bonded_neighbours_Å": {"Si113": "H115 1.48, H116 1.48, H117 1.48, H114 1.48", "H114": "Si113 1.48", "H115": "Si113 1.48"}, "bader_charges_e": {"Si113": 2.61, "H114": -0.66, "H115": -0.65}, "homo_lumo_gap_eV": {"r²SCAN+rVV10": 8.75, "HSE06-D3(BJ)": 9.0}}, {"state": "the path's start", "is": "a minimum", "energy_eV": -0.19, "lengths_Å": {"Si113–Si9": 5.99, "Si113–H111": 4.6, "H115–H114": 2.43, "Si113–H114": 1.48, "Si113–H115": 1.48, "Si9–H111": 1.49}, "stiff_vibrations_per_cm": [2158, 2223, 2232, 2236, 2244, 3017, 3036], "bonded_neighbours_Å": {"Si9": "H111 1.49, C8 1.87, C11 1.87, C23 1.88", "H111": "Si9 1.49", "Si113": "H115 1.48, H116 1.48, H117 1.48, H114 1.48", "H114": "Si113 1.48", "H115": "Si113 1.48"}, "bader_charges_e": {"Si9": 2.73, "H111": -0.66, "Si113": 2.59, "H114": -0.65, "H115": -0.65, "sum over the atoms from the gas": 0.0}, "gap_eV": {"r²SCAN+rVV10": 3.95, "HSE06-D3(BJ)": 4.55}, "dipole_e_Å": 0.0}, {"state": "saddle 1", "is": "a saddle", "energy_eV": 2.16, "lengths_Å": {"Si113–Si9": 5.46, "Si113–H111": 4.04, "H115–H114": 1.13, "Si113–H114": 1.52, "Si113–H115": 1.64, "Si9–H111": 1.49}, "angles_deg": {"H114–Si113–Si9": 81, "H115–Si113–Si9": 121, "H111–Si9–Si113": 15, "H114–Si113–H111": 80, "H115–Si113–H111": 121, "Si9–H111–Si113": 159, "Si113–H114–H115": 74, "Si113–H115–H114": 64}, "imaginary_wavenumber_per_cm": 1032, "stiff_vibrations_per_cm": [1711, 2116, 2162, 2194, 2217, 3016, 3035], "bonded_neighbours_Å": {"Si9": "H111 1.49, C8 1.87, C11 1.87, C23 1.88", "H111": "Si9 1.49", "Si113": "H117 1.49, H116 1.49, H114 1.52, H115 1.64", "H114": "Si113 1.52", "H115": "Si113 1.64"}, "bader_charges_e": {"Si9": 2.73, "H111": -0.66, "Si113": 1.74, "H114": -0.32, "H115": -0.22}, "gap_eV": {"r²SCAN+rVV10": 3.8, "HSE06-D3(BJ)": 4.45}, "dipole_e_Å": 0.0}, {"state": "intermediate 1", "is": "a minimum", "energy_eV": 2.03, "lengths_Å": {"Si113–Si9": 5.74, "Si113–H111": 4.38, "H115–H114": 0.85, "Si113–H114": 1.69, "Si113–H115": 1.78, "Si9–H111": 1.49}}, {"state": "intermediate 2", "is": "a minimum", "energy_eV": 1.73, "lengths_Å": {"Si113–Si9": 2.91, "Si113–H111": 1.64, "H115–H114": 0.74, "Si113–H114": 5.38, "Si113–H115": 5.47, "Si9–H111": 1.61}}, {"state": "saddle 2", "is": "a saddle", "energy_eV": 1.95, "lengths_Å": {"Si113–Si9": 2.59, "Si113–H111": 1.49, "H115–H114": 0.74, "Si113–H114": 5.43, "Si113–H115": 5.43, "Si9–H111": 2.21}, "angles_deg": {"H114–Si113–Si9": 159, "H115–Si113–Si9": 161, "H111–Si9–Si113": 35, "H114–Si113–H111": 104, "H115–Si113–H111": 110, "Si9–H111–Si113": 87, "Si113–H114–H115": 86, "Si113–H115–H114": 86}, "imaginary_wavenumber_per_cm": 558, "stiff_vibrations_per_cm": [2171, 2205, 2224, 3023, 3044, 4377], "bonded_neighbours_Å": {"Si9": "C8 1.87, C11 1.87, C23 1.91, Si113 2.59", "H111": "Si113 1.49", "Si113": "H117 1.49, H111 1.49, H116 1.49, Si9 2.59", "H114": "H115 0.74", "H115": "H114 0.74"}, "bader_charges_e": {"Si9": 2.22, "H111": -0.63, "Si113": 1.64, "H114": 0.02, "H115": -0.02}, "gap_eV": {"r²SCAN+rVV10": 3.27, "HSE06-D3(BJ)": 3.79}, "dipole_e_Å": -0.14}, {"state": "the path's end", "is": "a minimum", "energy_eV": 0.17, "lengths_Å": {"Si113–Si9": 2.36, "Si113–H111": 1.49, "H115–H114": 0.74, "Si113–H114": 7.34, "Si113–H115": 7.89, "Si9–H111": 3.35}, "stiff_vibrations_per_cm": [2177, 2199, 2207, 3017, 3021, 4376], "bonded_neighbours_Å": {"Si9": "C8 1.87, C11 1.88, C23 1.89, Si113 2.36", "H111": "Si113 1.49", "Si113": "H111 1.49, H117 1.49, H116 1.49, Si9 2.36", "H114": "H115 0.74", "H115": "H114 0.74"}, "bader_charges_e": {"Si9": 2.17, "H111": -0.65, "Si113": 1.8, "H114": -0.03, "H115": 0.03}, "gap_eV": {"r²SCAN+rVV10": 3.92, "HSE06-D3(BJ)": 4.53}, "dipole_e_Å": -0.08}, {"state": "the surface after the step", "is": "a minimum", "lengths_Å": {"Si113–Si9": 2.36, "Si113–H111": 1.49, "Si9–H111": 3.35}, "stiff_vibrations_per_cm": [2178, 2201, 2208, 3016, 3021], "bonded_neighbours_Å": {"Si9": "C8 1.87, C11 1.88, C23 1.89, Si113 2.36", "H111": "Si113 1.49", "Si113": "H111 1.49, H117 1.49, H116 1.49, Si9 2.36"}, "bader_charges_e": {"Si9": 2.17, "H111": -0.65, "Si113": 1.8}, "gap_eV": {"r²SCAN+rVV10": 3.92, "HSE06-D3(BJ)": 4.52}, "band_edges_from_the_vacuum_eV": {"r²SCAN+rVV10": {"highest_filled": -5.72, "lowest_empty": -1.8}, "HSE06-D3(BJ)": {"highest_filled": -6.12, "lowest_empty": -1.6}}, "dipole_e_Å": -0.08}, {"state": "the leaving gas", "is": "a molecule of H₂", "lengths_Å": {"H115–H114": 0.74}, "stiff_vibrations_per_cm": [4373], "bonded_neighbours_Å": {"H114": "H115 0.74", "H115": "H114 0.74"}, "bader_charges_e": {"H114": 0.03, "H115": -0.03}, "homo_lumo_gap_eV": {"r²SCAN+rVV10": 10.86, "HSE06-D3(BJ)": 11.46}}]}, "structures": {"about": "Positions in Å of the reacting groups and the atoms that hold them, with the vacuum along +z. The slab is periodic in its plane, so two bonded atoms may be printed a cell apart. The minima and saddles are r²SCAN+rVV10's.", "the path's start": "C8 6.19 4.39 13.31; Si9 4.44 5.05 13.34; C11 4.46 6.92 13.32; C23 3.55 4.41 11.81; H111 3.76 4.59 14.58; Si113 1.23 1.74 17.15; H114 1.78 2.98 16.57; H115 -0.25 1.81 17.18; H116 1.66 0.58 16.34; H117 1.73 1.57 18.54", "saddle 1": "C8 6.19 4.39 13.31; Si9 4.44 5.05 13.34; C11 4.46 6.92 13.32; C23 3.55 4.41 11.81; H111 3.76 4.58 14.58; Si113 1.82 2.11 17.11; H114 0.68 3.04 16.71; H115 0.19 2.17 17.25; H116 1.50 0.79 16.49; H117 1.75 1.98 18.59", "saddle 2": "C8 6.21 4.39 13.31; Si9 4.47 5.08 13.40; C11 4.47 6.95 13.30; C23 3.56 4.41 11.87; H111 3.96 3.54 14.90; Si113 3.78 4.66 15.86; H114 1.38 2.35 20.15; H115 0.95 2.95 20.17; H116 5.05 5.44 15.77; H117 2.72 5.53 15.29", "the path's end": "C8 6.20 4.39 13.30; Si9 4.45 5.05 13.37; C11 4.46 6.93 13.31; C23 3.55 4.41 11.84; H111 3.43 3.24 16.00; Si113 3.76 4.63 15.59; H114 0.14 -0.95 20.13; H115 -0.32 -0.37 20.14; H116 4.95 5.06 16.38; H117 2.63 5.50 16.00"}, "notes_on_the_results": {"doubts": ["Si113–H114 and Si113–H115 parted between intermediate 1 and intermediate 2, where no saddle was located, so the saddles given are those of other parts of the step."]}, "run_times": ["relaxations with the learned potential PET-MAD and D3(BJ) (112 atoms): 33 s on 8 vCPUs (AMD EPYC).", "search for the step's paths with the learned potential PET-MAD and D3(BJ) (117 atoms): 4,758 s on 16 vCPUs (AMD EPYC).", "single points of a molecule or a capped cluster in HSE06-D3(BJ), ωB97M-V, r²SCAN+rVV10, in a triple-zeta basis, in PySCF, 8 runs (2 to 19 atoms): 4 to 107 s each on 8 vCPUs (AMD EPYC, Intel Xeon).", "CCSD(T) of a molecule or a capped cluster in a triple-zeta basis, with MP2 in a quadruple-zeta one, in PySCF, 8 runs (2 to 19 atoms): 3 to 141 s each on 8 vCPUs (AMD EPYC, Intel Xeon)."]}